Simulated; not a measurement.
{"material": "amorphous SiO₂/largely crystalline HfO₂ with an oxide layer of 75% Ge and 25% Y", "family": "dipole layers between amorphous silica and largely crystalline hafnia", "design": {"dopant": "Ge", "codopant": "Y", "share": 25}, "added_cations_1e14_per_cm2": {"Ge": 5.44, "Y": 1.81}, "method": "Learned potentials made this structure. NEP89 quenched the two films, and PET-MAD relaxed them, and then, with every mass set to 25 u, melted the middle of the stack at 5000 K, held it at 3200 K for 4.5 ps, cooled it to 1400 K in 9 ps and then to 100 K, and relaxed it. r²SCAN at 500 eV (PAW, Γ point, dipole correction) then relaxed it for up to 12 steps, towards 0.12 eV/Å. Atoms tagged 0 stayed where the potentials put them, and those tagged 2 moved as one body. The undoped stacks' and crystalline oxides' values were calculated beforehand in the DFT code, with the same PAW files. A threshold shift is the vacuum step of a blank, which is the same stack with a layer of HfO₂, less this stack's.", "check_against_measurements": "This method missed its check: for six elements, differences between mean shifts were 0.32 V off, where 0.25 was allowed and predicting no change gives 0.44. That supports a large change's direction, and not its size. The other quantities are unchecked. No measured shift was compared for Ge. Measured with Y alone, in other stacks: −0.14 V for 0.1 nm of its oxide, and −0.22 V for 0.7 nm (Zheng et al., IEEE Transactions on Electron Devices, 2022).", "limits": "There is no silicon channel, gate metal or fixed charge, and the layer was put at the interface by hand. The potentials have no explicit long-range electrostatics. PET-MAD's energies favour large dipoles more than r²SCAN's do, so it probably exaggerates differences between layers. The slab's free faces can set its gap. The melt's height is fixed by an assumed volume for each oxide, which the added thickness mostly repeats.", "note": "This is one small glass. Its step scatters from glass to glass by 0.6 to 1.2 V, depending on the layer, so only the mean of many is a prediction. A state's shares are as the DFT code divides it among the atoms, and another division would give other shares.", "zero_of_the_shifts": "The blank only adds HfO₂ to HfO₂, which should shift nothing, yet its vacuum step lies 0.26 ± 0.05 V from that of the stack with no layer, for an unknown cause. So the zero of these shifts is unsure by about that much, and those from the blank were mostly more negative than the measured ones. This layer's mean shift is negative from the blank and positive from the stack with no layer, so the calculation doesn't show which way it moves a threshold.", "threshold_shift_of_all_cells_V": {"mean": -0.084, "standard_error": 0.071, "cells": 126, "mean_from_the_stack_with_no_layer": 0.177}, "r2SCAN": {"vacuum_step_hafnia_less_silica_eV": -1.487, "slab_gap_eV": 4.169, "highest_filled_state_shares": {"O": 0.96, "Si": 0.0, "Hf": 0.04, "Ge": 0.0, "Y": 0.0}, "lowest_empty_state_shares": {"O": 0.57, "Si": 0.01, "Hf": 0.16, "Ge": 0.22, "Y": 0.03}, "threshold_shift_V": 0.94, "largest_force_left_eV_per_angstrom": 0.089, "dopants": {"Ge": {"effective_coordination_number": 3.97, "oxygen_bond_angstrom": 1.753, "share_of_its_oxygens_on_Si": 0.39, "share_of_its_oxygens_on_Hf": 0.57}, "Y": {"effective_coordination_number": 5.4, "oxygen_bond_angstrom": 2.291, "share_of_its_oxygens_on_Si": 0.08, "share_of_its_oxygens_on_Hf": 1.0}}, "Si_O_Si_bridges": 42, "oxygens_on_one_Si": 12, "O_O_bonds": 0}, "structure_from_the_learned_potentials": {"cell_angstrom": [10.5, 10.5, 29.0], "elements": "O O Si Si O O O O O Si O O O Si Si Si O O Si O Si O O Si O Si O Si O O O O O O O Si Si O Si O Si Si Si O O O Si Si O Si O O O O Si O O Si O O O O O O Si O O O O O Si O Hf O O O O Hf Hf Hf O O O O O Hf O Hf O Hf O O O O Hf Hf O O Hf O O O Hf Hf Hf O O O O Hf O O Hf O O Hf Hf O O O O O O O O Hf O Hf O O O O Hf O O O Hf Hf O Hf O O Hf O Ge Ge Ge O O O O O Y O Ge O Y Ge O O O O Ge O O O O", "tags": "01011100010100111110101100111011011000000010000101000001101110110101001122121222111121212111222212121112122211222112112212211112111212212221121211111111111111111111111", "positions_angstrom": [[4.548, 9.423, 6.17], [9.887, 3.471, 9.201], [1.286, 8.733, 8.779], [0.651, 2.555, 9.64], [2.295, 3.782, 12.694], [3.761, 2.49, 10.812], [8.358, 1.677, 8.34], [8.595, 7.397, 7.634], [8.01, 4.345, 7.446], [4.9, 5.398, 9.791], [7.079, 8.586, 5.681], [0.552, 1.489, 10.869], [4.397, 6.359, 8.557], [4.321, 5.8, 7.061], [6.356, 9.091, 13.531], [2.864, 3.816, 11.184], [8.783, 8.584, 10.086], [6.216, 5.442, 14.402], [7.798, 5.559, 13.943], [0.946, 1.65, 8.322], [9.313, 7.327, 9.127], [2.76, 8.645, 8.092], [5.894, 1.403, 9.565], [5.416, 1.497, 13.522], [8.089, 6.135, 5.454], [7.242, 4.876, 6.101], [6.371, 9.264, 15.195], [4.659, 2.454, 9.466], [3.683, 5.841, 13.821], [6.336, 0.711, 5.198], [6.3, 5.879, 10.415], [7.959, 5.666, 12.348], [6.229, 2.314, 7.238], [7.954, 0.536, 10.871], [3.723, 5.176, 10.893], [0.662, 1.818, 6.712], [0.393, 9.435, 6.104], [3.767, 2.085, 8.172], [6.037, 2.273, 5.64], [2.039, 2.406, 6.136], [8.977, 3.139, 7.909], [6.831, 1.205, 8.238], [0.902, 10.483, 11.399], [0.237, 0.528, 5.806], [6.647, 10.227, 7.617], [4.456, 2.57, 5.499], [3.451, 2.866, 6.755], [8.576, 9.597, 11.373], [1.895, 8.942, 5.663], [7.742, 5.224, 10.83], [9.952, 2.892, 6.627], [6.951, 3.549, 5.129], [3.434, 4.455, 7.037], [9.718, 8.455, 5.511], [8.378, 7.651, 6.046], [5.239, 3.935, 9.193], [7.812, 3.575, 10.774], [3.227, 8.516, 6.518], [10.05, 9.838, 12.005], [8.433, 1.795, 13.207], [1.975, 10.479, 12.61], [3.613, 6.975, 6.19], [5.956, 2.392, 12.286], [1.674, 3.72, 10.099], [6.135, 9.835, 6.12], [8.844, 5.962, 9.881], [0.512, 7.299, 8.956], [7.685, 8.982, 12.604], [0.296, 9.447, 7.718], [5.799, 5.492, 6.494], [5.027, 6.548, 14.326], [1.426, 9.563, 10.163], [1.493, 0.152, 22.342], [5.328, 8.906, 21.862], [9.317, 9.161, 17.95], [0.124, 0.156, 23.814], [1.345, 7.158, 20.253], [9.33, 1.902, 23.442], [1.492, 7.152, 22.34], [9.33, 8.9, 23.444], [4.457, 3.728, 18.802], [6.128, 2.028, 14.905], [3.198, 1.822, 17.456], [4.262, 9.411, 17.554], [5.373, 7.155, 23.821], [10.429, 8.974, 19.686], [8.185, 0.152, 23.87], [10.169, 6.63, 15.493], [2.605, 1.902, 22.058], [0.148, 5.393, 19.556], [6.439, 3.624, 20.284], [1.746, 0.703, 15.492], [0.125, 7.155, 23.815], [8.184, 3.653, 23.869], [4.077, 8.901, 23.446], [6.741, 7.152, 22.347], [9.276, 0.105, 19.979], [0.077, 5.408, 21.857], [1.351, 2.597, 16.538], [7.853, 1.902, 22.058], [1.359, 0.186, 20.159], [6.053, 1.486, 18.024], [7.836, 0.231, 18.379], [1.492, 3.652, 22.341], [7.946, 7.096, 18.458], [8.184, 7.151, 23.871], [5.373, 0.154, 23.819], [7.854, 5.403, 22.058], [0.759, 1.052, 17.904], [5.245, 1.998, 19.736], [7.855, 8.902, 22.058], [5.373, 3.654, 23.821], [4.077, 5.402, 23.447], [8.289, 0.711, 16.463], [0.96, 3.617, 20.214], [4.078, 1.901, 23.448], [8.277, 2.401, 15.092], [9.34, 6.343, 17.251], [0.078, 8.907, 21.858], [5.327, 5.407, 21.863], [4.02, 0.209, 19.797], [0.124, 3.654, 23.813], [2.932, 3.653, 23.869], [3.583, 9.372, 14.751], [8.591, 4.294, 14.506], [0.009, 1.79, 19.748], [1.668, 8.766, 18.294], [6.742, 0.151, 22.347], [6.53, 0.162, 20.183], [8.668, 2.169, 18.929], [0.347, 8.389, 15.396], [2.933, 0.152, 23.869], [5.44, 5.315, 19.636], [0.077, 1.907, 21.856], [2.606, 8.903, 22.054], [9.393, 7.247, 19.865], [9.329, 5.402, 23.443], [6.741, 3.653, 22.347], [5.326, 1.908, 21.863], [5.355, 8.964, 19.656], [10.242, 2.178, 15.502], [2.932, 7.152, 23.868], [2.677, 0.132, 18.355], [2.605, 5.403, 22.056], [2.396, 7.204, 18.8], [8.666, 3.695, 18.017], [4.787, 8.905, 15.947], [10.483, 3.708, 17.788], [1.614, 5.838, 18.103], [8.48, 6.893, 14.532], [5.49, 7.728, 13.3], [5.647, 10.46, 13.049], [10.252, 10.252, 16.135], [7.492, 3.494, 16.781], [2.747, 0.275, 14.134], [6.494, 7.217, 20.226], [5.045, 2.979, 16.677], [7.603, 2.076, 11.705], [2.896, 3.651, 15.584], [6.454, 5.784, 18.072], [6.794, 8.872, 18.262], [4.057, 7.164, 19.321], [2.459, 4.672, 14.194], [8.686, 4.905, 19.279], [4.742, 7.152, 15.832], [0.961, 5.329, 14.712], [3.832, 1.623, 13.852]]}, "structure_after_r2SCAN": {"cell_angstrom": [10.5, 10.5, 29.0], "elements": "O O Si Si O O O O O Si O O O Si Si Si O O Si O Si O O Si O Si O Si O O O O O O O Si Si O Si O Si Si Si O O O Si Si O Si O O O O Si O O Si O O O O O O Si O O O O O Si O Hf O O O O Hf Hf Hf O O O O O Hf O Hf O Hf O O O O Hf Hf O O Hf O O O Hf Hf Hf O O O O Hf O O Hf O O Hf Hf O O O O O O O O Hf O Hf O O O O Hf O O O Hf Hf O Hf O O Hf O Ge Ge Ge O O O O O Y O Ge O Y Ge O O O O Ge O O O O", "tags": "01011100010100111110101100111011011000000010000101000001101110110101001122121222111121212111222212121112122211222112112212211112111212212221121211111111111111111111111", "positions_angstrom": [[4.548, 9.423, 6.17], [9.912, 3.48, 9.186], [1.286, 8.733, 8.779], [0.694, 2.593, 9.614], [2.346, 3.823, 12.642], [3.789, 2.498, 10.805], [8.358, 1.677, 8.34], [8.595, 7.397, 7.634], [8.01, 4.345, 7.446], [4.929, 5.406, 9.768], [7.079, 8.586, 5.681], [0.656, 1.548, 10.86], [4.397, 6.359, 8.557], [4.321, 5.8, 7.061], [6.554, 9.108, 13.448], [2.903, 3.835, 11.134], [8.882, 8.649, 10.026], [6.234, 5.392, 14.355], [7.814, 5.629, 13.888], [0.946, 1.65, 8.322], [9.338, 7.355, 9.102], [2.76, 8.645, 8.092], [5.904, 1.398, 9.563], [5.645, 1.53, 13.44], [8.089, 6.135, 5.454], [7.242, 4.876, 6.101], [6.578, 9.315, 15.099], [4.678, 2.456, 9.453], [3.755, 6.018, 13.654], [6.336, 0.711, 5.198], [6.323, 5.925, 10.358], [7.946, 5.664, 12.296], [6.229, 2.314, 7.238], [8.071, 0.584, 10.812], [3.769, 5.19, 10.88], [0.662, 1.818, 6.712], [0.393, 9.435, 6.104], [3.767, 2.085, 8.172], [6.037, 2.273, 5.64], [2.039, 2.406, 6.136], [8.977, 3.139, 7.909], [6.831, 1.205, 8.238], [1.018, 10.542, 11.368], [0.237, 0.528, 5.806], [6.647, 10.227, 7.617], [4.456, 2.57, 5.499], [3.451, 2.866, 6.755], [8.714, 9.659, 11.305], [1.895, 8.942, 5.663], [7.756, 5.265, 10.765], [9.952, 2.892, 6.627], [6.951, 3.549, 5.129], [3.434, 4.455, 7.037], [9.718, 8.455, 5.511], [8.378, 7.651, 6.046], [5.26, 3.936, 9.18], [7.831, 3.634, 10.624], [3.227, 8.516, 6.518], [10.166, 9.907, 11.978], [8.681, 2.026, 13.024], [2.124, 10.558, 12.551], [3.613, 6.975, 6.19], [6.1, 2.422, 12.177], [1.731, 3.762, 10.027], [6.135, 9.835, 6.12], [8.875, 6.008, 9.865], [0.512, 7.299, 8.956], [7.861, 8.997, 12.518], [0.296, 9.447, 7.718], [5.799, 5.492, 6.494], [5.126, 6.598, 14.234], [1.481, 9.587, 10.14], [1.839, 0.369, 22.082], [5.674, 9.124, 21.603], [9.587, 9.311, 17.744], [0.47, 0.373, 23.555], [1.69, 7.374, 19.99], [9.676, 2.119, 23.182], [1.838, 7.37, 22.081], [9.676, 9.118, 23.185], [4.794, 3.967, 18.536], [6.426, 2.099, 14.761], [3.481, 2.056, 17.307], [4.534, 9.589, 17.372], [5.719, 7.372, 23.561], [10.763, 9.172, 19.452], [8.531, 0.369, 23.61], [10.203, 6.728, 15.197], [2.951, 2.119, 21.798], [0.47, 5.603, 19.302], [6.765, 3.831, 20.017], [2.066, 0.744, 15.468], [0.471, 7.372, 23.555], [8.53, 3.87, 23.609], [4.423, 9.118, 23.186], [7.087, 7.37, 22.087], [9.604, 0.298, 19.738], [0.423, 5.625, 21.598], [1.591, 2.767, 16.361], [8.199, 2.12, 21.799], [1.686, 0.395, 19.912], [6.338, 1.672, 17.791], [8.132, 0.434, 18.179], [1.838, 3.87, 22.081], [8.281, 7.358, 18.241], [8.53, 7.369, 23.612], [5.719, 0.371, 23.56], [8.2, 5.62, 21.798], [1.021, 1.237, 17.699], [5.53, 2.221, 19.476], [8.201, 9.119, 21.799], [5.719, 3.871, 23.561], [4.423, 5.619, 23.187], [8.631, 0.899, 16.27], [1.296, 3.827, 19.959], [4.424, 2.118, 23.188], [8.588, 2.55, 14.931], [9.698, 6.537, 17.065], [0.424, 9.124, 21.598], [5.673, 5.624, 21.604], [4.333, 0.42, 19.557], [0.47, 3.871, 23.553], [3.278, 3.87, 23.609], [3.786, 9.382, 14.584], [8.815, 4.51, 14.443], [0.303, 2.01, 19.503], [1.955, 8.95, 18.014], [7.088, 0.368, 22.088], [6.848, 0.378, 19.943], [8.923, 2.374, 18.774], [0.373, 8.489, 15.032], [3.279, 0.369, 23.61], [5.798, 5.535, 19.367], [0.423, 2.124, 21.596], [2.952, 9.12, 21.795], [9.734, 7.455, 19.648], [9.675, 5.619, 23.183], [7.087, 3.87, 22.087], [5.672, 2.125, 21.603], [5.651, 9.188, 19.421], [10.579, 2.317, 15.214], [3.278, 7.369, 23.608], [2.963, 0.339, 18.123], [2.951, 5.62, 21.797], [2.723, 7.399, 18.522], [8.902, 3.896, 17.86], [4.987, 8.968, 15.804], [10.728, 3.85, 17.584], [1.975, 5.991, 17.881], [8.368, 7.024, 14.473], [5.687, 7.744, 13.227], [5.861, 10.492, 12.968], [10.537, 10.34, 15.934], [7.758, 3.647, 16.605], [2.971, 0.323, 14.039], [6.839, 7.432, 19.972], [5.309, 3.182, 16.432], [7.737, 2.154, 11.578], [3.137, 3.824, 15.421], [6.82, 6.018, 17.815], [7.077, 9.097, 18.028], [4.38, 7.385, 19.076], [2.584, 4.81, 14.063], [9.002, 5.125, 19.093], [4.876, 7.215, 15.737], [1.089, 5.432, 14.603], [4.072, 1.665, 13.819]]}, "run_times": ["melt and quench of 2 cells with the learned potential PET-MAD, 64 runs (167 atoms): 2,322 to 6,673 s each on 4 vCPUs (AMD EPYC, Intel Xeon).", "r²SCAN relaxation, 127 runs (167 atoms): 107 to 737 s each on 16 vCPUs (AMD EPYC, Intel Xeon).", "HSE06 single point, 4 runs (167 atoms): 471 to 529 s each on 16 vCPUs (AMD EPYC)."]}